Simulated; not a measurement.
{"formula": "Cu3TaSe4", "space_group": "P-43m", "property": "orbital make-up of the electronic states", "method": {"name": "r²SCAN, with Löwdin's projections of the states", "program": "our DFT code", "known_error": "In our tests on 61 crystals, our DFT code and VASP agreed within 0.05 eV on a centre and 1 point on a share nine times in ten, but another choice of orbitals often changes a share by 10 to 60% of itself, and typically moves a centre by 0.1 eV, or by 0.3 for an early metal's d and 0.7 for a metal's p."}, "notes": ["Our DFT code projects the states on free atoms' orbitals, made orthogonal by Löwdin's method, and our own script averages over energy, so counts and shares are approximate.", "A shell's centre is the mean energy of the middle 80% of its filled states, over all its element's atoms, and its marks are the means around their 10% and 90% points. Its count includes its share of the bonds, so a formally empty shell has one too.", "Energies are from the valence-band top, and states are counted down to −12 eV, or −17 for Ta 5d and Se 4p. A shell may have gaps between its marks, so its centre is a mean and needn't be a level. Weight in a distant band can pull a mark far out, and the centre too.", "The shares of the highest filled and the lowest empty state are means over any states that are degenerate with them. Those within 0.3 eV can differ, since a flatter band nearby can outweigh that state.", "The rest of the states lies in shells that aren't named, such as most elements' outer s, or in no orbital, as between the atoms. Most metals' empty p shells aren't projected on, so their neighbours' counts and shares take in part of that weight.", "These states are calculated without spin–orbit coupling, which would split Se 4p and Ta 5d.", "The remaining notes are on the crystal's structure and ground state.", "r²SCAN puts Cu's and Ag's filled d levels too high, so such a compound's gap is typically 0.6 to 1.1 eV too narrow, and can close."], "values": {"filled_shells": {"Cu 3d": {"electrons_per_atom": 9.7, "centre_eV": -2.15, "lower_mark_eV": -3.7, "upper_mark_eV": -1.0}, "Ta 5d": {"electrons_per_atom": 4.0, "centre_eV": null, "lower_mark_eV": null, "upper_mark_eV": -1.1}, "Se 4p": {"electrons_per_atom": 4.6, "centre_eV": -3.31, "lower_mark_eV": -5.1, "upper_mark_eV": -0.7}}, "shares_within_0.3_eV_of_the_valence_band_top_percent": {"Se 4p": 54, "Cu 3d": 40, "Ta 5d": 2, "the rest": 3}, "shares_within_0.3_eV_of_the_conduction_band_bottom_percent": {"Ta 5d": 48, "Se 4p": 26, "Cu 3d": 8, "the rest": 19}, "shares_of_the_highest_filled_state_percent": {"Se 4p": 59, "Cu 3d": 38, "the rest": 2}, "shares_of_the_lowest_empty_state_percent": {"Ta 5d": 51, "Se 4p": 25, "Cu 3d": 10, "the rest": 14}}, "structure": {"cell": {"a": 5.668}, "sites": [["Cu", "3c", 0, 0.5, 0.5], ["Ta", "1b", 0.5, 0.5, 0.5], ["Se", "4e", 0.2512, 0.2512, 0.2512]], "relaxed_in": "r²SCAN", "starting_structure": "a calculated one from the Materials Project"}, "ground_state": {"method": "r²SCAN", "program": "our DFT code", "energy_above_hull_meV_per_atom": 0, "magnetic_order": "none"}, "notes_on_the_results": {"notes": ["Part of Ta 5d lies far down, among the s bands, which pull its lower mark down to −8.3 eV, and can pull its centre too, which comes out at −3.22 eV, so neither is given as a value."]}, "run_times": {"this_property": ["Our DFT code, r²SCAN single point with density of states (8 atoms, 5×5×5 k-mesh, 10×10×10 k-mesh for the density of states): 21 s on 4 vCPUs (AMD EPYC)."]}}